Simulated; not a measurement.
{"formula": "Fe6Ti4O15", "space_group": "P-1", "property": "relaxed structure and formation energy", "method": {"name": "r²SCAN+U (U = 2.5 eV on Fe and 1.4 eV on Ti)", "program": "dft", "known_error": "On oxides and halides with a U in our tests, it missed measured formation enthalpies by 0.03 eV per atom and volumes by 1% on average. Its competing phases and elements may have used any of our builds. Put on one zero, their energies agreed within 0.13 meV per atom in nine of ten, but about one magnetic run in fifty ended in another state."}, "notes": ["A learned potential took the relaxation's first steps, and DFT finished it. No distortion of lower symmetry was looked for, except any that an order of spins or orbitals brings, so the crystal may be unstable against one.", "The hull is built from a list of measured and predicted phases of these elements, in the same method. Most of those were relaxed by a learned potential and then loosely by DFT, which in a few left the potential's cell as it was.", "The energies of the metals with a U, and of O₂, F₂ and Cl₂, each have a shift that is fitted to measured formation enthalpies.", "A label such as Fe1 counts that element's sites, in the structure's order.", "The formation energy is relative to Fe's fitted energy, Ti's fitted energy and O₂'s fitted energy.", "Our list of phases has no other structure of this formula, so none was compared.", "The relaxed crystal is itself among the listed phases, one from the Materials Project.", "In our tests on oxides, the gap in r²SCAN with a U missed measured ones by 0.5 eV on average, and was about as often too wide as too narrow.", "r²SCAN+U can choose the wrong magnetic order, or give one to a crystal that really has none."], "caution": "Some of these results are doubtful; see the notes after them.", "structure": {"cell": {"a": 7.466, "b": 8.829, "c": 9.115, "alpha": 80.38, "beta": 71.73, "gamma": 67.22}, "sites": [["Fe", "2i", 0.033, 0.1627, 0.4767], ["Fe", "2i", 0.161, 0.2408, 0.7271], ["Fe", "2i", 0.2436, 0.5553, 0.6726], ["Fe", "2i", 0.3419, 0.7559, 0.2726], ["Fe", "2i", 0.3602, 0.6453, 0.9272], ["Fe", "2i", 0.4373, 0.9582, 0.8721], ["Ti", "2i", 0.0701, 0.0392, 0.1272], ["Ti", "2i", 0.1382, 0.3563, 0.0757], ["Ti", "2i", 0.2613, 0.4417, 0.3241], ["Ti", "2i", 0.4611, 0.8414, 0.5219], ["O", "2i", 0.0109, 0.2152, 0.2468], ["O", "2i", 0.0278, 0.5082, 0.2592], ["O", "2i", 0.03, 0.8699, 0.2697], ["O", "2i", 0.1677, 0.5349, 0.9322], ["O", "2i", 0.1731, 0.8795, 0.941], ["O", "2i", 0.1866, 0.1894, 0.9531], ["O", "2i", 0.2203, 0.6062, 0.4447], ["O", "2i", 0.223, 0.9094, 0.4647], ["O", "2i", 0.2334, 0.2688, 0.4675], ["O", "2i", 0.3627, 0.9345, 0.1199], ["O", "2i", 0.3781, 0.2901, 0.1339], ["O", "2i", 0.3953, 0.5816, 0.1371], ["O", "2i", 0.4198, 0.0087, 0.6485], ["O", "2i", 0.4139, 0.314, 0.658], ["O", "2i", 0.4335, 0.6741, 0.6815]], "relaxed_in": "r²SCAN+U (U = 2.5 eV on Fe and 1.4 eV on Ti)", "before_relaxation": {"source": "a calculated one from the Materials Project", "space_group": "P-1", "cell": {"a": 7.647, "b": 8.915, "c": 9.162, "alpha": 80.68, "beta": 71.48, "gamma": 66.51}, "sites": [["Fe", "2i", 0.0367, 0.1599, 0.4768], ["Fe", "2i", 0.1626, 0.2441, 0.724], ["Fe", "2i", 0.2429, 0.555, 0.6773], ["Fe", "2i", 0.3339, 0.761, 0.2764], ["Fe", "2i", 0.361, 0.6429, 0.9258], ["Fe", "2i", 0.4383, 0.9593, 0.8728], ["Ti", "2i", 0.0682, 0.0393, 0.1272], ["Ti", "2i", 0.1431, 0.3554, 0.075], ["Ti", "2i", 0.2596, 0.4435, 0.3258], ["Ti", "2i", 0.4631, 0.8392, 0.5219], ["O", "2i", 0.0095, 0.2182, 0.2468], ["O", "2i", 0.0286, 0.5098, 0.2615], ["O", "2i", 0.0308, 0.8752, 0.2704], ["O", "2i", 0.1696, 0.5325, 0.9338], ["O", "2i", 0.1727, 0.8775, 0.9409], ["O", "2i", 0.1874, 0.1918, 0.9484], ["O", "2i", 0.2102, 0.6121, 0.4479], ["O", "2i", 0.2249, 0.914, 0.4673], ["O", "2i", 0.234, 0.2738, 0.47], ["O", "2i", 0.3569, 0.9385, 0.1216], ["O", "2i", 0.3778, 0.2905, 0.1324], ["O", "2i", 0.3934, 0.581, 0.1385], ["O", "2i", 0.4164, 0.0103, 0.6488], ["O", "2i", 0.4236, 0.315, 0.6554], ["O", "2i", 0.4364, 0.6732, 0.682]]}}, "values": {"formation_energy_eV_per_atom": -2.402, "energy_above_hull_meV_per_atom": 13, "band_gap_eV": 0.82, "gap_is_direct": false, "least_direct_gap_eV": 0.84, "density_g_per_cm3": 4.85, "volume_Å3_per_atom": 10.51, "magnetic_order": "ferrimagnetic", "kind_of_order_is_decided_in_this_method": false, "net_moment_μB_per_formula_unit": 16.0, "dimensions_of_bonding": 3, "is_polar": false, "nearest_neighbours_Å": {"Ti–O": 1.84, "Fe–O": 1.94}, "neighbours": {"Fe1, Fe2, Fe3 and Fe6": "6 O at 2.01 to 2.25 Å [FeO₆ octahedron, uneven bonds, angles 74 to 106°]", "Fe4 and Fe5": "6 O at 1.94 to 2.16 Å [FeO₆ octahedron, uneven bonds, angles 76 to 104°]", "Ti1, Ti2 and Ti4": "6 O at 1.85 to 2.15 Å [TiO₆ octahedron, uneven bonds, angles 79 to 105°]", "Ti3": "6 O (3 at 1.84 to 1.87 and 3 at 2.09 to 2.15 Å) [TiO₆ octahedron, uneven bonds, angles 76 to 105°]", "O1, O2, O4, O5, O13 and O15": "2 Ti at 1.86 to 2.15 Å and 2 Fe at 2.00 to 2.25 Å", "O3, O7 and O8": "1 Ti at 1.84 to 1.86 Å and 3 Fe at 2.01 to 2.21 Å", "O6, O9 and O11": "2 Ti (1 at 1.85 to 1.87 and 1 at 2.09 to 2.13 Å) and 2 Fe at 2.03 to 2.25 Å", "O10": "3 Fe (1 at 1.94, 1 at 2.08 and 1 at 2.14 Å) and 1 Ti at 2.00 Å", "O12 and O14": "3 Fe at 1.96 to 2.14 Å and 1 Ti at 2.06 to 2.15 Å"}, "shortest_distances_of_other_pairs_Å": {"Fe–Ti": 2.91, "Fe–Fe": 2.92, "Ti–Ti": 2.97}, "lowest_mixture_of_other_formulas": [{"formula": "FeTiO3", "space_group": "P-1", "share_of_atoms": 0.8, "formation_energy_eV_per_atom": -2.592, "structure_is_from": "the Materials Project"}, {"formula": "Fe2O3", "space_group": "R-3c", "share_of_atoms": 0.2, "formation_energy_eV_per_atom": -1.703, "structure_is_from": "the Materials Project"}], "energy_above_that_mixture_meV_per_atom": 13}, "notes_on_the_results": {"notes": ["Through its 6 O, Fe1 shares a face with 1 Fe, edges with 3 Fe, and corners with 1 Fe (Fe–O–Fe 128°) and 8 Ti. Through their 6 O, Fe2, Fe3, Fe5 and Fe6 each share a face with 1 Ti, edges with 3 Fe, and corners with 2 Fe (Fe–O–Fe 116 to 134°) and 7 Ti. Through its 6 O, Fe4 shares a face with 1 Fe, edges with 3 Ti, and corners with 9 Fe (Fe–O–Fe 116 to 134°). Through their 6 O, Ti1, Ti3 and Ti4 each share a face with 1 Fe, edges with 1 Fe and 2 Ti, and corners with 9 Fe. Through its 6 O, Ti2 shares a face with 1 Fe, edges with 3 Ti, and corners with 9 Fe.", "The magnetic order is undecided, since the lowest states are too close to rank with confidence.", "Occupations of the d shells' natural orbitals, out of 1 for each spin, with U = 2.5 eV on Fe and 1.4 eV on Ti: Fe1, majority 1.00 × 2, 0.99 × 2, 0.98 and minority 0.97, 0.13, 0.08, 0.04, 0.03; Fe2, majority 1.00 × 2, 0.99 × 2, 0.98 and minority 0.96, 0.14, 0.08, 0.04 × 2; Fe3, majority 1.00 × 2, 0.99 × 3 and minority 0.94, 0.13, 0.09, 0.05, 0.04; Fe4, majority 1.00 × 3, 0.99 × 2 and minority 0.26, 0.25, 0.12, 0.11, 0.10. Other sites are left out.", "The electrons with a U may settle in several states, and this is the lowest that a search found in this cell.", "The band gap is indirect, from the zone-boundary point k = (0.5, 0.5, 0) to the zone-boundary point k = (0.5, 0, 0.5). Both edges of the gap belong to the minority spin. The least direct gap within one spin lies at a point near k = (0.51, 0.44, 0.25). Here k is in the reciprocal axes of the conventional cell."]}, "run_times": {"relaxation_and_ground_state": ["The learned potential PET-OMat, first guess at the structure, which DFT may not use (50 atoms): 19 s on 4 vCPUs (AMD EPYC).", "r²SCAN+U single point, 2 runs (50 atoms, spin-polarised): 2.3 min (3×3×3 k-mesh) and 2.5 min (96 k-points) on 16 vCPUs (AMD EPYC).", "r²SCAN+U single point, 2 runs (50 atoms, 3×3×3 k-mesh, spin-polarised): 2.4 to 4.1 min each on 4 vCPUs (AMD EPYC).", "r²SCAN+U single point (50 atoms, 80 k-points, spin-polarised): 7 s on one H100 GPU.", "r²SCAN+U search for the lowest filling of the orbitals, 2 runs (50 atoms, 8 k-points, spin-polarised, light settings): 55 s to 18 min each on 16 vCPUs (AMD EPYC).", "r²SCAN+U relaxation (50 atoms, 48 k-points, spin-polarised, 8 steps): 3.2 min on 16 vCPUs (AMD EPYC).", "r²SCAN+U single point, 56 runs: from 13 s (50 atoms, 12 k-points, spin-polarised, light settings) to 3.4 min (100 atoms, 24 k-points, spin-polarised, light settings) on 16 vCPUs, summing to 93 min.", "r²SCAN+U relaxation, 3 runs (spin-polarised, 8 steps): from 3.4 min (50 atoms, 48 k-points) to 8.4 min (100 atoms, 24 k-points) on 16 vCPUs (AMD EPYC), summing to 16 min.", "r²SCAN+U single point with band energies, 2 runs (50 atoms, 80 k-points, spin-polarised): 2.1 min (bands at 52 k-points) and 3.5 min (bands at 157 k-points) on 16 vCPUs (AMD EPYC).", "Together these used 38 vCPU-hours and 7 s of an H100."]}}